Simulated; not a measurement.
{"formula": "IrP3", "space_group": "Im-3", "property": "electric field gradients and quadrupole couplings", "method": {"name": "r²SCAN", "program": "dft", "known_error": "These runs use's own PAW data, which differ from the ground state's."}, "notes": ["The gradients are for atoms at rest. Vzz is the tensor's principal value of largest size. A coupling is the size of eQVzz/h, for the isotope's tabulated quadrupole moment Q (Stone, IAEA, INDC(NDS)-0833, 2021).", "Spin–orbit coupling is left out, which can move the gradients at and beside Ir. In our tests it moved some heavy elements' by next to nothing, and Bi's in Bi₂Se₃ by over half."], "caution": "The crystal's structure or ground state is in some doubt; see the notes after the results.", "values": {"sites": {"Ir": {"Vzz_1e21_V_per_m2": -4.35, "asymmetry": 0.0, "Vzz_axis": "along ⟨111⟩", "isotope": "191Ir", "quadrupole_coupling_size_MHz": 85.7, "highest_NQR_line_MHz": 42.9}, "P": {"Vzz_1e21_V_per_m2": -6.4, "asymmetry": 0.69}}}, "structure": {"cell": {"a": 8.043}, "sites": [["Ir", "8c", 0.25, 0.25, 0.25], ["P", "24g", 0, 0.1393, 0.3542]], "relaxed_in": "r²SCAN", "starting_structure": "a calculated one from the Materials Project"}, "ground_state": {"method": "r²SCAN", "program": "dft", "energy_above_hull_meV_per_atom": 0, "magnetic_order": "none"}, "notes_on_the_results": {"notes": ["Among the atoms of Ir, Vzz lies along 4 different directions.", "By Löwdin's projections in the DFT code, Ir's d orbitals hold 7.96 electrons, and dxy + dx²−y² − (dxz + dyz)/2 − dz² is −0.12, with z along the axis of Vzz. These counts move charge from anions to cations, so they compare only between sites with like neighbours, and to about 0.03 electron. A positive imbalance makes Vzz more positive, but uneven p orbitals, which aren't counted, often outweigh it.", "The gradient at Ir is less sure than the known error says.", "The remaining notes are on the crystal's structure and ground state.", "In r²SCAN, a gap as narrow as this crystal's is often half the real one, or less."]}, "run_times": {"this_property": ["r²SCAN single point with electric field gradients (16 atoms, 6×6×6 k-mesh): 11 s on 4 vCPUs (Intel Xeon).", "r²SCAN single point (16 atoms, 6×6×6 k-mesh): 7 s on 4 vCPUs (AMD EPYC).", "Together these used 72 vCPU-seconds."]}}